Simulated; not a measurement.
{"formula": "SrBi2TiO6", "space_group": "R3", "property": "band gap under pressure", "method": {"name": "r²SCAN, from cells of slightly less and more volume with the shape and atoms relaxed, at 0 K", "program": "dft", "known_error": "In our tests of r²SCAN on nine mostly stiff crystals without moments, the gap's dE/d ln V was on average 1.0 eV from the measured one and its dE/dP 7 meV per GPa, though a soft crystal's error per GPa can be many times that."}, "notes": ["The slopes leave out spin–orbit coupling, which can change them.", "The remaining notes are on the crystal's structure and ground state.", "With spin–orbit coupling a gap in r²SCAN is usually too narrow, so it needn't be nearer the real one than the gap without."], "caution": "Some of these results are doubtful; see the notes after them.", "values": {"gap_slope_with_pressure_meV_per_GPa": -27.1, "gap_slope_with_log_volume_eV": 1.81, "least_direct_gap_slope_with_log_volume_eV": 1.59, "hydrostatic_bulk_modulus_GPa": 66.8}, "structure": {"cell": {"a": 5.907, "c": 14.801}, "sites": [["Sr", "3a", 0, 0, 0], ["Bi", "3a", 0, 0, 0.2251], ["Bi", "3a", 0, 0, 0.7203], ["Ti", "3a", 0, 0, 0.5098], ["O", "9b", 0.0791, 0.6718, 0.2797], ["O", "9b", 0.0882, 0.3498, 0.1209]], "relaxed_in": "r²SCAN", "starting_structure": "a calculated one from the Alexandria database"}, "ground_state": {"method": "r²SCAN", "program": "dft", "energy_above_hull_meV_per_atom": 130, "band_gap_eV": 3.23, "band_gap_with_spin_orbit_eV": 2.61, "magnetic_order": "none"}, "notes_on_the_results": {"notes": ["With 2% less and more volume (steps of 0.02 in ln V), and the shape and atoms relaxed, the pressure changes by +1.47 and −1.20 GPa, which is a bulk modulus of 66.8 GPa. Each 1% of volume changes a by 0.14% and c by 0.72%.", "The r²SCAN gap changes by −33 meV when squeezed and by +39 meV when stretched, so dE/d ln V is 1.81 eV and dE/dP is −27.1 meV per GPa.", "The least direct gap changes by −29 meV when squeezed and by +34 meV when stretched, so its dE/d ln V is 1.59 eV and its dE/dP is −23.8 meV per GPa.", "In this method a strain lowers the structure's energy, so it is mechanically unstable, and these results are for it with its symmetry kept.", "The remaining notes are on the crystal's structure and ground state.", "Without spin–orbit coupling, a wide gap in r²SCAN of an oxide of Bi is typically within about 10% of the measured edge of absorption."]}, "run_times": {"this_property": ["r²SCAN relaxation in a fixed cell, 5 runs (10 atoms, 320 k-points): from 10 s (1 step) to 22 s (7 steps) on 16 vCPUs (AMD EPYC), summing to 77 s.", "r²SCAN single point with band energies, 3 runs (10 atoms, 4×4×4 k-mesh): from 7 s to 15 s (both of those: bands at 47 k-points) on 4 vCPUs (AMD EPYC), summing to 33 s.", "Together these used 23 vCPU-minutes."]}}